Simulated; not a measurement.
{"formula": "Hf2Mo3Si", "space_group": "P6_3/mmc", "property": "electric field gradients and quadrupole couplings", "method": {"name": "r²SCAN", "program": "dft", "known_error": "In our tests on 74 crystals, 83 quadrupole couplings of various elements lay typically 10% from the measured ones, and within 25% four times in five, though small ones can be far off."}, "notes": ["The gradients are for atoms at rest. Vzz is the tensor's principal value of largest size. A coupling is the size of eQVzz/h, for the isotope's tabulated quadrupole moment Q (Stone, IAEA, INDC(NDS)-0833, 2021).", "Spin–orbit coupling is left out, which can move the gradients at and beside Hf. In our tests it moved some heavy elements' by next to nothing, and Bi's in Bi₂Se₃ by over half."], "caution": "Some of these results are doubtful; see the notes after them.", "values": {"sites": {"Hf": {"Vzz_1e21_V_per_m2": -10.3, "asymmetry": 0.0, "Vzz_axis": "along c (towards a neighbouring Hf)", "isotope": "177Hf", "quadrupole_coupling_size_MHz": 837, "highest_NQR_line_MHz": 179}, "Mo": {"Vzz_1e21_V_per_m2": 5.81, "asymmetry": 0.91, "isotope": "95Mo", "quadrupole_coupling_size_MHz": 3.09, "highest_NQR_line_MHz": 0.83}, "Si": {"Vzz_1e21_V_per_m2": -3.51, "asymmetry": 0.0}}}, "structure": {"cell": {"a": 5.259, "c": 8.597}, "sites": [["Hf", "4f", "1/3", "2/3", 0.0634], ["Mo", "6h", 0.8292, 0.6584, 0.25], ["Si", "2a", 0, 0, 0]], "relaxed_in": "r²SCAN", "starting_structure": "a calculated one from the Materials Project"}, "ground_state": {"method": "r²SCAN", "program": "dft", "energy_above_hull_meV_per_atom": 88, "magnetic_order": "none"}, "notes_on_the_results": {"notes": ["At Mo and Si, a coarser mesh of k-points may change the gradient by up to a quarter, or by 0.04 × 10²¹ V/m² where it is small.", "Where the asymmetry is near 1, Vzz's sign and axis say little."]}, "run_times": {"this_property": ["r²SCAN single point with electric field gradients (12 atoms, 1,152 k-points): 24 s on 16 vCPUs (Intel Xeon).", "r²SCAN single point with electric field gradients (12 atoms, 600 k-points): 44 s on 4 vCPUs (Intel Xeon).", "Together these used 9.3 vCPU-minutes."]}}